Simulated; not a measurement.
{"formula": "Mg8PtAu2", "space_group": "C2/m", "property": "Mössbauer parameters", "of": {"nucleus": "197Au"}, "method": {"name": "r²SCAN", "program": "dft", "known_error": "Those of linear gold(I) were 11 to 38% too small, and those of square-planar gold(III) up to 1.9 mm/s off, most of all where the measured one is near zero."}, "notes": ["Spin–orbit coupling is left out, which can move the gradients at and beside Pt and Au. In our tests it moved some heavy elements' by next to nothing, and Bi's in Bi₂Se₃ by over half.", "Where the asymmetry is near 1, the signs and Vzz's axis say little.", "The line was fitted to shifts from −1.47 to +2.45 mm/s, so one outside that range may be further off."], "structure": {"cell": {"a": 15.325, "b": 4.571, "c": 6.531, "beta": 112.76}, "sites": [["Mg", "4i", 0.1026, 0, 0.4351], ["Mg", "4i", 0.163, 0, 0.9348], ["Mg", "4i", 0.3107, 0, 0.7329], ["Mg", "4i", 0.4785, 0, 0.2158], ["Pt", "2a", 0, 0, 0], ["Au", "4i", 0.3208, 0, 0.3216]], "relaxed_in": "r²SCAN", "starting_structure": "a calculated one from the Alexandria database"}, "values": {"sites": {"Au": {"isomer_shift_mm_per_s": null, "quadrupole_splitting_mm_per_s": 1.05, "Vzz_1e21_V_per_m2": 8.97, "asymmetry": 0.83, "Vzz_axis": "towards a neighbouring Mg"}}}, "ground_state": {"method": "r²SCAN", "program": "dft", "energy_above_hull_meV_per_atom": 26, "magnetic_order": "none"}, "notes_on_the_results": {"notes": ["The parameters are for atoms at rest. Velocities are for the γ ray of 77.3 keV. The splitting has the sign of eQVzz, for the ground level's tabulated quadrupole moment Q of +547 mb (Stone, IAEA, INDC(NDS)-0833, 2021).", "At Au the isomer shift comes out as +5.63 mm/s.", "At Au, a coarser mesh of k-points changes the quadrupole splitting by 0.13 mm/s.", "By Löwdin's projections in the DFT code, Au's d orbitals hold 9.82 electrons, and dxy + dx²−y² − (dxz + dyz)/2 − dz² is −0.01, with z along the axis of Vzz. These counts move charge from anions to cations, so they compare only between sites with like neighbours, and to about 0.03 electron. A positive imbalance makes Vzz more positive, but uneven p orbitals, which aren't counted, often outweigh it.", "The isomer shift is against a source in Pt, from the density at the nucleus by a straight line that is fitted to the measured shifts of 12 sites. It misses those by nearly a fifth of their range, so the shift isn't given as a value."]}, "run_times": {"this_property": ["r²SCAN single point with electric field gradients (11 atoms, 960 k-points): 3.1 min on 4 vCPUs (Intel Xeon).", "r²SCAN single point with electric field gradients on a coarser k-mesh as a check (11 atoms, 480 k-points): 97 s on 4 vCPUs (Intel Xeon).", "r²SCAN single point (11 atoms, 480 k-points): 13 s on 16 vCPUs (Intel Xeon).", "Together these used 23 vCPU-minutes."]}}